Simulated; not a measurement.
{"formula": "Ni2HfSn", "space_group": "Fm-3m", "property": "surface energy and work function", "of": {"face": "(1 0 0)", "terminations": ["HfSn, with 2 Ni at 1.56 Å beneath it as cut", "2 Ni, with HfSn at 1.56 Å beneath it as cut"]}, "method": {"name": "r²SCAN on a slab", "program": "dft", "known_error": "In our r²SCAN tests, work functions were 0.2 eV too low on average and up to 0.7 (37 faces of 16 crystals), and five elements' mean surface energies within 21% of measurement; compounds' are untested."}, "notes": ["The slab has no spin, so any moment that Ni would take up at the face is left out.", "The surface stress is rough: in our test on one face of a metal, it went from 0.8 to 1.9 N/m with the mesh and the thickness.", "The cut breaks 20.6 Ni–Hf (2.70 Å), 20.6 Ni–Sn (2.70 Å), 10.3 Hf–Sn (3.11 Å) and 10.3 Ni–Ni (3.11 Å) bonds per nm², for the two new faces together.", "The slab's two sides differ, so its energy and stress are their means, and any pair of numbers is in the order of the terminations.", "The slab is bare and stoichiometric. A learned potential (PET-OMat) chose its cut and starting positions, from which r²SCAN relaxed it, with its middle held. A reconstruction may have been missed, and no other thickness was tried.", "The values leave out spin–orbit coupling.", "The remaining notes are on the crystal's structure and ground state.", "A real form can lie above another if it is made at high pressure or temperature. DFT can also misrank two forms, as r²SCAN puts rutile above anatase, and hcp Co above bcc."], "structure": {"cell": {"a": 6.227}, "sites": [["Ni", "8c", 0.25, 0.25, 0.25], ["Hf", "4a", 0, 0, 0], ["Sn", "4b", 0.5, 0.5, 0.5]], "relaxed_in": "r²SCAN", "starting_structure": "a measured one from the Crystallography Open Database", "slab": {"atoms": 20, "thickness_A": 15.6, "surface_cell": {"a": 4.4, "b": 4.4, "gamma": 90.0}}}, "values": {"mean_surface_energy_J_per_m2": 2.0, "work_function_eV": [3.64, 4.43], "mean_tensile_surface_stress_averaged_over_directions_N_per_m": 2.0, "outer_atoms_move_out_from_slab_middle_A": [{"Hf": -0.09, "Sn": 0.08}, {"Ni": -0.21}]}, "ground_state": {"method": "r²SCAN", "program": "dft", "energy_above_hull_meV_per_atom": 71, "magnetic_order": "none"}, "notes_on_the_results": {"notes": ["Another cut of this face gives 2.06 J/m².", "The remaining notes are on the crystal's structure and ground state.", "Another structure of this formula, one from OQMD in space group P6_3/mmc, lies 25 meV per atom below the crystal."]}, "run_times": {"this_property": ["The learned potential PET-OMat, first guess at the structure, which DFT may not use (4 atoms): 8 s on 4 vCPUs (Intel Xeon).", "The learned potential PET-OMat, screening and relaxations of candidate slabs, 3 runs (at most 112 atoms): from 26 s (1 face) to 2.0 min (8 faces) on 16 vCPUs (AMD EPYC), summing to 3.1 min.", "r²SCAN relaxation in a fixed cell, 5 runs (cell with vacuum): from 21 s (20 atoms, 81 k-points, 4 steps) to 78 s (32 atoms, 45 k-points, 5 steps) on 16 vCPUs (AMD EPYC), summing to 4.0 min.", "r²SCAN single point, 6 runs: from 25 s (16 atoms, 169 k-points, cell with vacuum) to 74 s (40 atoms, 81 k-points, cell with vacuum) on 16 vCPUs (AMD EPYC), summing to 5.7 min.", "r²SCAN single point, 4 runs: from 21 s (4 atoms, 3,211 k-points) to 41 s (4 atoms, 3,510 k-points) on 4 vCPUs (AMD EPYC), summing to 2.0 min.", "Together these used 3.6 vCPU-hours.", "These runs were for 5 cuts of its faces together."]}}